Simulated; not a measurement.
{"formula": "CsNaWF6", "space_group": "P-31c", "property": "band gap", "method": {"name": "HSE06, without phonons or spin–orbit coupling", "program": "dft", "known_error": "In our one test on a magnet of a 4d or 5d metal HSE06's gap was about 2 eV wider than the measured one, and in 44 magnetic insulators of 3d metals it missed by 0.7 eV on average."}, "notes": ["Spin–orbit coupling, which is left out, may change this gap.", "An atomic sphere holds only a third to three quarters of a 4d or 5d ion's spin.", "The remaining notes are on the crystal's structure and ground state.", "The gap in r²SCAN+U may be too narrow, but a U on Mo or W can also open a gap in a crystal that is really a metal.", "The magnetic orders were compared without spin–orbit coupling, which is strong on W, and can change which is lowest.", "r²SCAN+U can choose the wrong magnetic order, or give one to a crystal that really has none."], "caution": "The crystal's structure or ground state is in some doubt; see the notes after the results.", "structure": {"cell": {"a": 5.754, "c": 12.863}, "sites": [["Cs", "2b", 0, 0, 0], ["Na", "2c", "1/3", "2/3", 0.25], ["W", "2d", "2/3", "1/3", 0.25], ["F", "12i", 0.0439, 0.395, 0.6609]], "relaxed_in": "r²SCAN+U (U = 3 eV on W)", "starting_structure": "a calculated one from the Alexandria database"}, "values": {"band_gap_eV": 2.08, "gap_type": "direct", "valence_top_at": "Γ", "conduction_bottom_at": "Γ", "least_direct_gap_eV": 2.08, "band_gap_with_spin_orbit_eV": null, "sizes_of_the_largest_moments_within_atomic_spheres_μB": {"W": 0.95}}, "ground_state": {"method": "r²SCAN+U", "program": "dft", "energy_above_hull_meV_per_atom": 37, "band_gap_eV": 2.31, "band_gap_with_spin_orbit_eV": 2.24, "magnetic_order": "ferromagnetic", "kind_of_order_is_decided_in_this_method": false}, "notes_on_the_results": {"notes": ["Both edges belong to the majority spin.", "HSE06 with spin–orbit coupling isn't set up here for magnets. The change that the coupling makes in r²SCAN+U would leave a gap of 2.01 eV, but what it does to this partly filled shell there needn't hold in HSE06.", "The remaining notes are on the crystal's structure and ground state.", "The magnetic order is undecided, since the lowest states are too close to rank with confidence."]}, "run_times": {"this_property": ["HSE06 single point with band energies (18 atoms, 32 k-points, bands at 2 k-points, spin-polarised): 44 s on 16 vCPUs (AMD EPYC).", "HSE06 single point with band energies (18 atoms, 32 k-points, bands at 2 k-points, spin-polarised): 28 s on 32 vCPUs (AMD EPYC).", "PBEsol+U single point, 2 runs (18 atoms, 12 k-points, spin-polarised): 5 to 11 s each on 4 vCPUs.", "PBEsol+U search for the lowest filling of the orbitals (18 atoms, 12 k-points, spin-polarised, light settings): 79 s on 4 vCPUs (Intel Xeon).", "Together these used 33 vCPU-minutes."]}}